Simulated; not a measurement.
{"formula": "LaMoO4", "space_group": "P4/nbm", "property": "electronic permittivity and Born charges", "method": {"name": "HSE06 perturbation theory, with the ions held, on the structure from r²SCAN+U (U = 2.7 eV on Mo), in its magnetic order and averaged over that order's domains", "program": "dft", "known_error": "In our tests of HSE06 on 15 magnetic insulators, beside four in which it gave no value or didn't finish, the electronic permittivity was typically 6% from the measured one, and no crystal's mean error was much over 10%, except in two compounds of Eu, whose values were 20 and 51% too high, but no tested crystal had a moment on a 4d or 5d metal."}, "notes": ["The indices and the reflectance, at normal incidence, hold well below the gap and above the vibrations, and the polarisability is by Clausius and Mossotti's relation. A single permittivity is a mean over directions, and the single index and the reflectance follow from the mean electronic permittivity. The principal indices are listed lowest first, and the birefringence is their spread.", "Tensors have x along a and y in the plane of a and b, and a Born tensor is that of the atom at its site's listed position, with a row for each direction of the field.", "The structure's stability wasn't tested in HSE06.", "The remaining notes are on the crystal's structure and ground state.", "The gap in r²SCAN+U may be too narrow, but a U on Mo or W can also open a gap in a crystal that is really a metal.", "r²SCAN+U can choose the wrong magnetic order, or give one to a crystal that really has none.", "A U can give moments to a compound with one d electron that really has none, as it does the metal SrVO₃, and VO₂, whose ions really pair."], "caution": "Some of these results are doubtful; see the notes after them.", "structure": {"origin_choice": 2, "cell": {"a": 5.697, "c": 5.173}, "sites": [["La", "2a", 0.25, 0.25, 0], ["Mo", "2d", 0.75, 0.25, 0.5], ["O", "8m", 0.0773, 0.9227, 0.2626]], "relaxed_in": "r²SCAN+U (U = 2.7 eV on Mo)", "starting_structure": "a calculated one from the Alexandria database"}, "values": {"electronic_permittivity": 4.49, "refractive_index": 2.12, "principal_refractive_indices": [2.101, 2.101, 2.153], "birefringence": 0.052, "reflectance_below_the_gap": 0.129, "electronic_polarisability_Å3_per_formula_unit": 10.8, "electronic_permittivity_tensor": [[4.42, 0, 0], [0, 4.42, 0], [0, 0, 4.64]], "born_charges_e": [{"site": "La", "mean": 4.54, "tensor": [[4.35, 0, 0], [0, 4.35, 0], [0, 0, 4.91]]}, {"site": "Mo", "mean": 5.29, "tensor": [[5.44, 0, 0], [0, 5.44, 0], [0, 0, 4.98]]}, {"site": "O", "mean": -2.46, "tensor": [[-2.45, 0.47, -1.02], [0.47, -2.45, 1.02], [-0.93, 0.93, -2.47]]}]}, "ground_state": {"method": "r²SCAN+U", "program": "dft", "energy_above_hull_meV_per_atom": 38, "magnetic_order": "antiferromagnetic"}, "notes_on_the_results": {"notes": ["Where the gap without exact exchange is narrow or closed, as it is here, HSE06's electronic permittivity can be far off.", "The remaining notes are on the crystal's structure and ground state.", "The crystal's relaxation began in space group Pnc2 with 12 atoms in the primitive cell, and ended within 0.03 Å of the higher symmetry of space group P4/nbm.", "Another structure of this formula, one from Alexandria in space group C2/c, lies 28 meV per atom below the crystal."]}, "run_times": {"this_property": ["HSE06 single point (12 atoms, 54 k-points, spin-polarised): 2.3 min on 16 vCPUs (AMD EPYC).", "HSE06 DFPT permittivity and Born charges with their ground state (12 atoms, 54 k-points, further k-points of its own for the field's response, spin-polarised): 12 min on 32 vCPUs (Intel Xeon).", "Together these used 7.0 vCPU-hours."]}}